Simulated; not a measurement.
{"formula": "Tl2LaNpSe4", "space_group": "P2/m", "property": "Bader charges", "method": {"name": "r²SCAN+rVV10, with Bader's analysis of the density", "program": "our DFT code", "known_error": "In our tests on over 100 crystals, our DFT code's and VASP's mean charges of an element differed by 0.01 e in the median, and by about 0.3 e at most, in perchlorates, where our DFT code's match a calculation with all the electrons."}, "notes": ["A Bader charge is not an oxidation state: in a salt it's usually smaller, and in an alloy it also counts how the atoms share the space.", "Our own script averages the atoms' charges, and gives any maximum of the density on a bond between two like atoms of a non-metal or metalloid to those atoms.", "The values leave out spin–orbit coupling.", "The remaining notes are on the crystal's structure and ground state.", "A partly filled 5f shell has several states in r²SCAN, and a calculation can end in one that is up to 0.1 eV per atom above the lowest, with another gap and another ranking of the magnetic orders.", "The ground state's moments on neptunium are the spins alone, without the orbital moments that spin–orbit coupling brings. The real moments on neptunium, and their order, may be quite different, or they may vanish.", "r²SCAN puts the filled 5f levels of neptunium too high and the empty ones too low, so the real gap may be much wider than r²SCAN's.", "With spin–orbit coupling a gap in r²SCAN+rVV10 is usually too narrow, so it needn't be nearer the real one than the gap without.", "r²SCAN+rVV10 can choose the wrong magnetic order, or give one to a crystal that really has none."], "structure": {"cell": {"a": 7.498, "b": 4.327, "c": 8.013, "beta": 108.16}, "sites": [["Tl", "1a", 0, 0, 0], ["Tl", "1e", 0.5, 0.5, 0], ["La", "1f", 0, 0.5, 0.5], ["Np", "1g", 0.5, 0, 0.5], ["Se", "2m", 0.2435, 0, 0.7138], ["Se", "2n", 0.2684, 0.5, 0.2889]], "relaxed_in": "r²SCAN+rVV10", "starting_structure": "a calculated one from the Alexandria database"}, "values": {"mean_charges_e": {"Tl": 0.56, "La": 1.82, "Np": 1.78, "Se": -1.18}, "mean_basin_volumes_Å3": {"Tl": 31.8, "La": 22.1, "Np": 22.5, "Se": 34.7}}, "ground_state": {"method": "r²SCAN+rVV10", "program": "our DFT code", "energy_above_hull_meV_per_atom": 1, "magnetic_order": "antiferromagnetic"}, "run_times": {"this_property": ["Our DFT code, r²SCAN+rVV10 single point with Bader charges (16 atoms, 80 k-points, spin-polarised): 2.7 min on 16 vCPUs (Intel Xeon)."]}}